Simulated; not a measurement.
{"fragment": "CHCHCHCHCHCHCCH", "formula": "C8H7", "face": "Cu(111)", "about": "Part of a network of reactions for the thermal atomic layer deposition of Cu on itself. The slab was cut from the crystal at rev-vdW-DF2's lattice (a = 3.608 Å), and is 6.2 Å thick, with its lowest 50% of atoms held. In rev-vdW-DF2's tests of this slab with Cl, CO and an adatom, a finer k-mesh than the energies' moved an energy of adsorption by up to 0.02 eV (1.4%), a wider cell (where the site was the same) by 0.03 eV (2.2%), and more held layers by 0.04 eV (3.0%), where the percentages are of those energies' mean size.", "method": "Plane-wave PAW DFT. rev-vdW-DF2 made the structures and vibrations, from starts that learned potentials proposed, and r²SCAN+rVV10, optB88-vdW and RPBE are single points on those structures. optB88-vdW is close kin to rev-vdW-DF2, so their agreement shows little, and RPBE has no dispersion, so it binds large fragments too weakly. A star marks what is adsorbed. Each fragment is alone in its cell on a clean face, where a film that grows is crowded and rough. Energies are electronic, with no zero-point energy unless they say so. The slab is Cu64, with its lowest 32 atoms held, in a cell of 0.90 nm² by 22.5 Å, with a dipole correction. Its k-mesh is 2×2 shifted for structures and 4×4 shifted for energies, which are extrapolated from a Gaussian smearing of 0.2 eV. Each energy had a search for lower electronic states. rev-vdW-DF2's also tested for a magnet, and the other methods have spin only where it found one. Free molecules and solids were relaxed in rev-vdW-DF2 too, in cells and meshes of their own, and each method has one cutoff for them and the slab. Atoms count as bonded within 1.22 times the sum of their covalent radii plus 0.1 Å, and hollows of different stacking aren't told apart. Wavenumbers are with the slab held still, so by the reduced mass the stretch of a bond to one of its atoms is too low, by up to about half where that atom is much the lighter.", "search": "The learned potential PET-MAD relaxed 112 starts, which were made by docking it at random sites. It then tried 96 changes to the lowest. Another learned potential relaxed 144 more starts. DFT relaxed 5 of the proposed structures.", "known_errors": ["Against 9 binding energies of H, O and small molecules on Ru, Rh and Ir, derived from measurements, the mean absolute error was 0.33 eV (29% of the mean size) in rev-vdW-DF2, 0.49 (43%) in r²SCAN+rVV10, 0.33 (29%) in optB88-vdW and 0.29 (25%) in RPBE. In rev-vdW-DF2, all of them were too strong. RPBE's error is mostly that of NH₃ and two alkanes, which it binds too weakly or not at all. In rev-vdW-DF2, 7 differences between them of over 0.2 eV (0.61 on average) were 25% off, and 100% had the right sign. So rev-vdW-DF2 missed our pass mark (0.2 eV and 25%, with differences under 50% off and 85% right in sign). Trends between faces are barely tested. No measured case had a halogen, a precursor or a large ligand, or was on Mo or a compound.", "A random 75 early fragments were searched again, about three times as hard and from another seed. In rev-vdW-DF2 that found a state over 0.1 eV lower (3% of a mean formation energy) in 6 of them, by at most 0.8 eV. The larger ones among them had had about 50 to 65 starts on PET-MAD, where later ones have 112."], "first_starts_that_became_something_else_on_PET-MAD": {"cyclo[CH(CHCCH)CHCHCHCH]*": 4, "cyclo[CH(CCH)CHCHCHCHCH]*": 2, "cyclo[C(CH)CHCHCHCHCHCH]*": 2, "cyclo[C(CH)CH(CHCH)CHCHCH]*": 1, "others": 5}, "formation_energy_eV": {"reaction": "8 CH4(g) → CHCHCHCHCHCHCCH* + 12.5 H2(g)", "rev-vdW-DF2": 10.67, "r²SCAN+rVV10": 11.18, "optB88-vdW": 10.72, "RPBE": 13.54, "range": "2.87 eV, 25% of their mean size (0.51 eV without RPBE)", "signs": "agree"}, "in_rev-vdW-DF2": {"bonded": "C to 3 Cu (×3); C to 1 Cu (×3)", "bonds_to_the_slab_Å": {"C1–Cu(s)": [2.04, 2.14, 2.16], "C3–Cu(s)": [2.07, 2.13, 2.16], "C4–Cu(s)": [2.31], "C8–Cu(s)": [2.26], "C12–Cu(s)": [2.22], "C14–Cu(s)": [1.99, 2.16, 2.16]}, "own_bonds_Å": {"C1–C3": 1.36, "C3–C4": 1.44, "C4–C6": 1.39, "C6–C8": 1.43, "C8–C10": 1.4, "C10–C12": 1.44, "C12–C14": 1.41}, "bader_charge_e": -1.15, "bader_charges_e": {"C1": -0.32, "C3": -0.38, "C4": -0.05, "C6": -0.03, "C8": -0.1, "C10": -0.06, "C12": -0.08, "C14": -0.4}, "work_function_eV": {"clean": 5.02, "with_it": 3.99}, "d_band_centre_of_the_bonded_atoms_when_clean_eV": -2.44, "largest_move_of_a_slab_atom_Å": 0.18, "wavenumbers_cm-1": "91 105 140 151 186 211 230 285 289 339 344 399 419 433 504 634 664 693 712 772 794 827 851 883 895 988 993 1080 1128 1181 1203 1242 1244 1337 1384 1430 1488 1515 2788 2961 2982 3015 3036 3049 3063", "poses_and_their_eV_above_it_on_the_structures_mesh": [["C to 3 Cu (×3); C to 1 Cu (×3)", 0.0], ["C to 3 Cu (×2); C to 1 Cu (×3); C to 2 Cu", 0.04], ["C to 3 Cu (×3); C to 1 Cu", 0.12], ["C to 3 Cu (×2); C to 2 Cu; C to 1 Cu (×3)", 0.2], ["C to 3 Cu (×3); C to 1 Cu (×4)", 0.33]], "structure_Å": "C1 0.00 0.00 1.53; H2 -0.49 -0.23 2.49; C3 1.21 0.62 1.51; C4 2.21 1.22 2.34; H5 3.02 0.58 2.71; C6 2.25 2.59 2.57; H7 3.15 3.04 2.99; C8 1.12 3.42 2.28; H9 0.15 2.91 2.20; C10 1.07 4.81 2.37; H11 1.96 5.35 2.71; C12 -0.15 5.55 2.24; H13 -0.20 6.47 2.85; C14 -1.30 5.13 1.55; H15 -2.21 5.65 1.95; Cu(s) 1.31 -0.82 0.03; Cu(s) -0.09 1.54 0.04; Cu(s) -1.25 -0.71 0.09; Cu(s) 2.54 1.46 0.07; Cu(s) 1.31 3.74 0.05; Cu(s) 0.01 6.00 0.08; Cu(s) -1.36 3.71 0.15; Cu(s) -2.55 5.89 -0.03"}, "run_times": ["a search for a fragment's poses with the learned potential PET-MAD (79 atoms): 672 s on 16 vCPUs (AMD EPYC).", "relaxations with a learned potential, and not DFT (79 atoms): 27 s on one shared H100.", "rev-vdW-DF2 relaxation of a slab, 6 runs (64 to 79 atoms): 33 to 371 s each on 16 vCPUs (AMD EPYC, Intel Xeon).", "rev-vdW-DF2 single point on a slab, with a search for lower electronic states, 4 runs (64 to 79 atoms): 61 to 592 s each on 16 vCPUs (AMD EPYC, Intel Xeon).", "r²SCAN+rVV10 single point on a slab, with a search for lower electronic states, 2 runs (64 to 79 atoms): 156 to 482 s each on 16 vCPUs (AMD EPYC, Intel Xeon).", "optB88-vdW single point on a slab, with a search for lower electronic states, 2 runs (64 to 79 atoms): 51 to 119 s each on 16 vCPUs (AMD EPYC, Intel Xeon).", "RPBE single point on a slab, with a search for lower electronic states, 2 runs (64 to 79 atoms): 42 to 67 s each on 16 vCPUs (AMD EPYC).", "rev-vdW-DF2 force constants of an adsorbate by finite differences in the DFT code, 3 runs (79 atoms): 504 to 569 s each on 16 vCPUs (AMD EPYC, Intel Xeon)."]}